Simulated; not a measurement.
{"formula": "V0.75Zr0.25N", "space_group": "Fm-3m", "property": "random alloy", "of": {"alloy": "V1-xZrxN", "x": 0.25}, "method": {"name": "r²SCAN on a special quasirandom cell of 64 atoms, at 0 K and without the entropy of mixing", "program": "The DFT code, and icet 4.0 for the arrangement", "known_error": "We have no test on such alloys, and in our tests on eight alloys of two metals, the mixing energy missed the measured or fitted one by 17 meV per atom on average, and by 48 in Cu–Au."}, "notes": ["The cell's spins were started in the antiferromagnetic order that was found for VN. No other start was tried, so a lower state may exist, and a real alloy's spins may be disordered. The mixing energy is taken from each end member's own lowest state, which for ZrN has no moments.", "In our tests on metals, r²SCAN made strong magnets' moments 14% too large on average, and gave moments to many that have no magnetic order, which can also shift a mixing energy.", "Without a U, r²SCAN's gap in a compound with moments on an open d shell can be several times too narrow, or missing.", "The distances are means over each shared site's 6 nearest atoms.", "The formation energy is relative to bcc V, ω-Zr (lower in r²SCAN than its usual form) and N₂ molecules.", "Our list of phases has no other structure of this formula, so none was compared."], "caution": "Some of these results are doubtful; see the notes after them.", "structure": {"cell": {"a": 4.302}, "sites": [[{"V": 0.75, "Zr": 0.25}, "4a", 0, 0, 0], ["N", "4b", 0.5, 0.5, 0.5]], "relaxed_in": "r²SCAN", "starting_structure": "one between the relaxed VN and ZrN, both begun in the structure of VN, which is a measured one from the Crystallography Open Database"}, "values": {"mixing_energy_meV_per_atom": 27.9, "interaction_parameter_eV_per_shared_site": 0.297, "formation_energy_eV_per_atom": -1.373, "net_spin_moment_μB_per_atom": null, "mean_sizes_of_spin_moments_in_atomic_spheres_μB": {"V": 1.28}, "density_g_per_cm3": 6.26, "volume_Å3_per_atom": 9.95, "volume_above_vegards_law_percent": 3.1, "mean_nearest_neighbour_distances_Å": {"V–N": 2.14, "Zr–N": 2.19}}, "ground_state": {"method": "r²SCAN", "program": "dft", "energy_above_hull_meV_per_atom": 131}, "notes_on_the_results": {"notes": ["By a learned potential, VN would distort in this structure and gain 23 meV per atom. Its energy and volume leave that out, while the alloy's cell was free to distort, so the mixing energy may be too low, and the departure from Vegard's law may be the distortion's.", "Among measured and predicted phases the hull is of VN (P-6m2) and ZrN (P6_3/mmc), and lies 103 meV per atom below the end members in this structure, from which the mixing energy is taken.", "The mixing energy takes the end members on the cell's own k-points, and would be 27.5 meV per atom with them on their usual meshes. In our tests on small cells of metals, the k-points left errors of up to 4 meV per atom in the mixing energy.", "Of its spins, 1 of the 24 on V ended reversed.", "The cell's net moment of 0.04 μB per atom doesn't count as a value, since it depends on how this one arrangement shares the atoms between the two directions of spin.", "The structure is the supercell's average, in VN's symmetry, and the atoms lie up to 0.21 Å from its sites. A learned potential took the relaxation's first steps, and DFT finished it.", "The ZrN on the hull lies 16 meV per atom below a measured form, which is in space group Fm-3m (COD 1538058)."]}, "run_times": {"this_property": ["r²SCAN single point, 14 runs: from 1 s (2 atoms, 7×7×7 k-mesh, spin-polarised) to 51 s (4 atoms, 2,048 k-points, spin-polarised, light settings) on 4 vCPUs (AMD EPYC), summing to 2.6 min.", "r²SCAN single point, 5 runs (spin-polarised): from 15 s (8 atoms, 1,024 k-points, light settings) to 86 min (64 atoms, 150 k-points) on 16 vCPUs (AMD EPYC), summing to 88 min.", "r²SCAN relaxation, 8 runs: from 3 s (2 atoms, 15×15×15 k-mesh, 4 steps) to 36 s (2 atoms, 23×23×23 k-mesh, spin-polarised, 5 steps) on 4 vCPUs (AMD EPYC), summing to 2.4 min.", "r²SCAN relaxation, 6 runs (spin-polarised): from 12 s (8 atoms, 600 k-points, 6 steps) to 1.8 min (8 atoms, 3,456 k-points, 8 steps) on 16 vCPUs (AMD EPYC), summing to 5.5 min.", "r²SCAN relaxation (64 atoms, 72 k-points, spin-polarised, 6 steps): 3.6 h on 32 vCPUs (Intel Xeon).", "r²SCAN relaxation, with its SCF unconverged (2 atoms, 17×17×17 k-mesh, spin-polarised, 4 steps): 34 s on 4 vCPUs (AMD EPYC).", "r²SCAN relaxation, with its SCF unconverged, 3 runs (64 atoms, 72 k-points, spin-polarised): 41 to 47 min each on 16 vCPUs (AMD EPYC), summing to 2.2 h.", "r²SCAN single point with band energies (4 atoms, 6,912 k-points, bands at 499 k-points, spin-polarised): 19 s on 16 vCPUs (Intel Xeon).", "r²SCAN single point with band energies (2 atoms, 12×12×12 k-mesh, bands at 256 k-points): 2 s on 4 vCPUs (AMD EPYC).", "The learned potential PET-MAD, first guess at the structure, which DFT may not use (2 atoms): 16 s on 4 vCPUs (Intel Xeon).", "The learned potential PET-OMat, relaxations of the shaken end members, with the choice of their supercell (64 atoms): 29 s on 4 vCPUs (Intel Xeon).", "icet and the learned potential PET-OMat, search for a special quasirandom structure, and its relaxation to start DFT from (64 atoms): 32 s on 4 vCPUs (Intel Xeon).", "r²SCAN relaxation, unconverged, 2 runs (64 atoms, 72 k-points, spin-polarised, 6 steps): 3.7 to 4.8 h each on 32 vCPUs (Intel Xeon).", "Together these used 447 vCPU-hours.", "Its runs, timed or not, include those on its pure end members."]}}